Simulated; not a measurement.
{"formula": "Y2ZrN3", "space_group": "P-3m1", "property": "electron–phonon coupling and superconductivity", "method": {"name": "Harmonic phonons and their coupling to the electrons by linear response in r²SCAN, without spin–orbit coupling, and then the isotropic Eliashberg equations, with an assumed μ* of 0.13, the conventional value (arXiv:cond-mat/9604124), which we take at the phonons' root mean square energy", "program": "dft", "known_error": "In our tests on 39 superconductors it gave 0.3 to 5.5 times the measured transition temperature, and typically 1.3 times, on 20 its λ was typically 1.5 times the value inferred from experiment, and a few metals that hardly superconduct, or don't, got transitions of up to 12 K."}, "notes": ["The mesh of phonons stands for a supercell 14 Å wide. The electrons' smearing of 0.4 eV, with which the phonons were calculated, can hide a weak charge-density wave. For the sums over the Fermi surface, the phonons and their coupling were interpolated onto a much denser mesh.", "Our own script gets the gap at 0 K, which is Δ and not 2Δ, from the isotropic transition by Mitrović's fit, the coherence length from that gap, and the penetration depth from λ and the plasma energy, as means over directions for a crystal without defects."], "caution": "Some of these results are doubtful; see the notes after them.", "structure": {"cell": {"a": 3.366, "c": 8.322}, "sites": [["Y", "2d", "1/3", "2/3", 0.3306], ["Zr", "1a", 0, 0, 0], ["N", "1b", 0, 0, 0.5], ["N", "2d", "1/3", "2/3", 0.8487]], "relaxed_in": "r²SCAN", "starting_structure": "a calculated one from the Open Quantum Materials Database"}, "values": {"electron_phonon_coupling_lambda": 0.42, "lambda_by_the_element_that_moves": {"Y": 0.12, "Zr": 0.08, "N": 0.22}, "three_lowest_branches_share_of_lambda_percent": 12, "most_strongly_coupled_share_of_the_zone_that_gives_half_of_lambda_percent": 39, "superconducting_temperature_K": 0.94, "superconducting_temperature_at_other_mu_star_K": {"0.10": 2.0, "0.16": 0.34}, "superconducting_temperature_anisotropic_K": 1.0, "superconducting_temperature_by_mcmillans_formula_K": 1.1, "superconducting_temperature_by_allen_and_dynes_formula_K": 1.1, "superconducting_gap_meV": 0.14, "gap_spread_percent": 45, "london_penetration_depth_nm": 50, "coherence_length_nm": 820, "sommerfeld_coefficient_with_phonon_enhancement_mJ_per_K2_per_mol_of_formula_units": 3.6, "states_of_both_spins_at_fermi_level_per_eV_per_atom": 0.18, "plasma_energy_eV": 4.7, "root_mean_square_fermi_speed_1e6_m_per_s": 0.79, "coupling_weighted_logarithmic_mean_phonon_energy_meV": 36, "coupling_weighted_root_mean_square_phonon_energy_meV": 43, "lambda_times_mean_square_phonon_energy_meV2": 770, "phonon_energy_below_which_half_of_lambda_lies_meV": 49, "highest_phonon_energy_meV": 70}, "ground_state": {"method": "r²SCAN", "program": "dft", "energy_above_hull_meV_per_atom": 6, "magnetic_order": "none"}, "notes_on_the_results": {"notes": ["The anisotropic transition temperature is from equations that let the gap vary over the Fermi surface, and follow the density of states away from the Fermi level. At a quarter of that temperature, the middle 90% of the states at the Fermi level have gaps of 0.12 to 0.19 meV, a spread of 45% of their mean.", "With an eighth of the points on the mesh for the Fermi surface, λ comes out 4% lower, and the transition 0.2 K lower. The full mesh's density of states is within 3% of the converged one. The phonons' own mesh wasn't refined. At q = (0, 0, 0.5) and q = (0.5, 0, 0.5) in the reciprocal axes of the cell that is given, where a distortion would double the primitive cell, the phonons are merely interpolated, so an instability there could be missed."]}, "run_times": {"this_property": ["r²SCAN single point, 2 runs (6 atoms): 3 s (144 k-points) and 5 s (1,125 k-points) on 4 vCPUs (AMD EPYC).", "r²SCAN relaxation (6 atoms, 605 k-points, 2 steps): 8 s on 4 vCPUs (Intel Xeon 6975P-C).", "r²SCAN DFPT electron–phonon coupling with its ground state, Boltzmann resistivity and Eliashberg equations (6 atoms, 288 k-points, 36-point q-mesh, 7,776-point fine k- and q-mesh): 23 min on 60 vCPUs (Intel Xeon).", "Together these used 23 vCPU-hours."]}}